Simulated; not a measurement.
{"formula": "MnTiTe3", "space_group": "R-3", "property": "orbital make-up of the electronic states", "method": {"name": "r²SCAN+rVV10, with Löwdin's projections of the states", "program": "our DFT code", "known_error": "In our tests on 61 crystals, our DFT code and VASP agreed within 0.05 eV on a centre and 1 point on a share nine times in ten, but another choice of orbitals often changes a share by 10 to 60% of itself, and typically moves a centre by 0.1 eV, or by 0.3 for an early metal's d and 0.7 for a metal's p."}, "notes": ["Our DFT code projects the states on free atoms' orbitals, made orthogonal by Löwdin's method, and our own script averages over energy, so counts and shares are approximate.", "A shell's centre is the mean energy of the middle 80% of its filled states, over all its element's atoms, and its marks are the means around their 10% and 90% points. Its count includes its share of the bonds, so a formally empty shell has one too.", "Energies are from the Fermi level, and states are counted down to −12 eV, or −17 for Ti 3d, Te 5s and Te 5p. A shell may have gaps between its marks, so its centre is a mean and needn't be a level. Weight in a distant band can pull a mark far out, and the centre too.", "Densities of states are of both spins, and are converged to about 5%, except beside narrow peaks and in dips. Those at the Fermi level are averaged over about 0.1 eV, so beside a steep edge they take in its tail.", "The rest of the states lies in shells that aren't named, such as most elements' outer s, or in no orbital, as between the atoms. Most metals' empty p shells aren't projected on, so their neighbours' counts and shares take in part of that weight.", "These states are calculated without spin–orbit coupling, which would split Te 5p.", "The remaining notes are on the crystal's structure and ground state.", "r²SCAN+rVV10 can give a metal moments that are too large, or that the real one lacks, and can choose the wrong order."], "caution": "Some of these results are doubtful; see the notes after them.", "values": {"filled_shells": {"Mn 3d": {"electrons_per_atom": 5.4, "centre_eV": -3.66, "lower_mark_eV": -4.7, "upper_mark_eV": -1.7}, "Ti 3d": {"electrons_per_atom": 2.8, "centre_eV": -2.55, "lower_mark_eV": -6.0, "upper_mark_eV": -0.8}, "Te 5s": {"electrons_per_atom": 1.8, "centre_eV": -11.52, "lower_mark_eV": -12.3, "upper_mark_eV": -9.6}, "Te 5p": {"electrons_per_atom": 4.6, "centre_eV": -3.13, "lower_mark_eV": -5.2, "upper_mark_eV": -1.1}}, "states_at_the_fermi_level_per_eV_per_atom": 0.094, "mean_states_per_eV_per_atom_in_ranges_from_the_fermi_level": {"−1.5 to 0 eV": 0.49, "−0.3 to 0 eV": 0.07, "0 to 0.3 eV": 0.79, "0 to 1.5 eV": 0.97}, "shares_at_the_fermi_level_percent": {"Ti 3d": 68, "Te 5p": 17, "Mn 3d": 9, "Te 5s": 1, "the rest": 6}, "states_at_the_fermi_level_per_eV_per_atom_of_its_element": {"Mn 3d": 0.041, "Ti 3d": 0.32, "Te 5s": 0.001, "Te 5p": 0.026}}, "structure": {"cell": {"a": 6.951, "c": 18.878}, "sites": [["Mn", "6c", 0, 0, 0.1602], ["Ti", "6c", 0, 0, 0.3315], ["Te", "18f", 0.0088, 0.3333, 0.2508]], "relaxed_in": "r²SCAN+rVV10", "starting_structure": "a calculated one from the Alexandria database"}, "ground_state": {"method": "r²SCAN+rVV10", "program": "our DFT code", "energy_above_hull_meV_per_atom": 66, "magnetic_order": "antiferromagnetic"}, "notes_on_the_results": {"notes": ["Averaged over about 0.1 eV, the curve that gives the ranges' means has 0.204 at its own Fermi level, so the figures at the Fermi level depend much on how the states are smeared and sampled.", "Within 1.5 eV of the Fermi level the density of states, per eV and atom and averaged over about 0.1 eV, is highest (1.43) at +0.70 eV. It stays above half of that from +0.08 to +1.08 eV. Within 1.5 eV of the Fermi level it is lowest (0.054) at −0.10 eV.", "The remaining notes are on the crystal's structure and ground state.", "The Mn and Ti ions lie on a symmetry axis and, by a rough count from the net moment, may have their d level partly filled, and no run started from a Jahn–Teller distortion that alternates from ion to ion. So r²SCAN+rVV10 could have missed a gap that needs such a distortion, or an order of the orbitals or charges.", "The ground state's bands, in r²SCAN+rVV10, touch or overlap only slightly, and that functional can close a real gap.", "Spin–orbit coupling takes the ground state's density of states at the Fermi level from 0.09 to 0.28 per eV per atom."]}, "run_times": {"this_property": ["Our DFT code, r²SCAN+rVV10 single point with density of states (10 atoms, 6×6×6 k-mesh, 12×12×12 k-mesh for the density of states, spin-polarised): 2.1 min on 16 vCPUs (AMD EPYC)."]}}